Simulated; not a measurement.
{"formula": "Sb8Se9S3", "space_group": "P-1", "property": "large polarons", "method": {"name": "r²SCAN+rVV10, by Fröhlich's model and Feynman's solution of it, from the band masses, the Born charges and the vibrations at Γ, with the response to a field in r²SCAN", "program": "dft", "known_error": "In our tests on six simple semiconductors and halides, the electrons' coupling lay within 20% of the value that follows from measurements in five (listed by Devreese, arXiv:cond-mat/0004497) and was half of it in CuCl (whose measured phonon we took from memory), and holes, edges of d or f bands and compounds of Pb, Bi or Po weren't tested."}, "notes": ["Spin–orbit coupling is left out. Where an edge is made of the levels of Sb or Se, other than s levels, it can change that carrier's mass severalfold, and the other values change with the mass.", "Masses are in electron masses, at the polar phonons' energy from each band edge, and α is the Fröhlich coupling. The model leaves out short-range forces, which can trap a carrier whatever its α.", "Here k is in the reciprocal vectors of the cell that is given.", "The remaining notes are on the crystal's structure and ground state.", "Without spin–orbit coupling, a narrow gap in r²SCAN+rVV10 of a compound of Sb, Te, Hg or Tl can be too wide as well as too narrow."], "caution": "Some of these results are doubtful; see the notes after them.", "structure": {"cell": {"a": 7.898, "b": 11.54, "c": 12.559, "alpha": 90.37, "beta": 108.2, "gamma": 90.02}, "sites": [["Sb", "2i", 0.0493, 0.0288, 0.3581], ["Sb", "2i", 0.1053, 0.171, 0.9699], ["Sb", "2i", 0.1381, 0.6721, 0.5292], ["Sb", "2i", 0.1985, 0.5413, 0.1464], ["Sb", "2i", 0.3139, 0.4683, 0.8601], ["Sb", "2i", 0.3562, 0.3255, 0.4668], ["Sb", "2i", 0.3852, 0.8298, 0.0282], ["Sb", "2i", 0.4452, 0.9642, 0.6465], ["Se", "2i", 0.0241, 0.306, 0.7915], ["Se", "2i", 0.0596, 0.4459, 0.3689], ["Se", "2i", 0.098, 0.6306, 0.9469], ["Se", "2i", 0.2277, 0.8086, 0.7103], ["Se", "2i", 0.2669, 0.1867, 0.2876], ["Se", "2i", 0.3109, 0.0521, 0.8715], ["Se", "2i", 0.3503, 0.8682, 0.4486], ["Se", "2i", 0.4382, 0.5566, 0.6272], ["Se", "2i", 0.4806, 0.6962, 0.2111], ["S", "2i", 0.1478, 0.1194, 0.5452], ["S", "2i", 0.1834, 0.9383, 0.1169], ["S", "2i", 0.3996, 0.382, 0.0477]], "relaxed_in": "r²SCAN+rVV10", "starting_structure": "an ordered model of a disordered alloy, made by putting other elements into a structure from the Materials Project or the Crystallography Open Database and relaxing it with the learned potential PET-OMat"}, "values": {"electron_frohlich_coupling": 1.14, "electron_polaron_binding_meV": 22, "electron_polaron_mass_m_e": 0.53, "hole_frohlich_coupling": 1.53, "hole_polaron_binding_meV": 30, "hole_polaron_mass_m_e": 1.5, "mean_longitudinal_polar_phonon_meV": 19}, "ground_state": {"method": "r²SCAN+rVV10", "program": "dft", "energy_above_hull_meV_per_atom": 3, "magnetic_order": "none"}, "notes_on_the_results": {"notes": ["ε∞ is 13.53 and ε₀ is 64.6, and 1/ε∞ − 1/ε₀, as a mean over directions, is 0.0560. The longitudinal polar modes that screen most lie between 11 and 27 meV.", "Electrons, at a point near k = (0, 0.37, −0.1): the conductivity mass is 0.40, and α uses ⟨√m⟩² = 0.54. Summed over the polar modes, α is 1.14, and with a mean phonon of 19 meV the length √(ħ/2mω) is 19.6 Å. The polaron is bound by 21.5 meV, and its mass is 0.53. With the band's anisotropy, the coupling adds to the polaron's mass, to first order, as α = 1.54 would in a round band. By direction and band, the masses run from about 0.17 to 1.7 or more, so one mass stands for them only roughly.", "Holes, at a point near k = (0.02, 0.15, −0.45): the conductivity mass is 1.1, and α uses ⟨√m⟩² = 1.0. Summed over the polar modes, α is 1.53, and with a mean phonon of 19 meV the length √(ħ/2mω) is 14.0 Å. The polaron is bound by 30.0 meV, and its mass is 1.5. With the band's anisotropy, the coupling adds to the polaron's mass, to first order, as α = 1.76 would in a round band. By direction and band, the masses run from about 0.44 to 1.7 or more, so one mass stands for them only roughly.", "Each band within 0.12 eV of an edge is calculated out to 0.4 Å⁻¹ from it, and interpolated smoothly between the calculated directions. The conductivity mass is from the carriers' mean squared speed in those bands, by Boltzmann's weights. Their kT is set to two fifths of the phonons' energy, so that a parabolic band's current would be carried at that energy.", "For the coupling and the range of masses, a band is taken as a parabola in each direction, which understates α and the polaron's mass where it flattens further out. Where it doesn't reach the phonons' energy, the parabola is fitted where it comes nearest to that, and is rough. In the coupling, a split-off band counts by its Boltzmann factor at 300 K, or is left out if it's over 0.04 eV away and flat in some direction. A polaron's mass is the conductivity mass times the factor that Feynman's whole solution gives for the ellipsoid that best fits its band.", "The lowest vibration at Γ, at 19 cm⁻¹, is too near zero to tell whether the crystal would distort.", "With so narrow a calculated gap, ε∞ and a light band's mass can be far off, and the polarons' values with them."]}, "run_times": {"this_property": ["r²SCAN+rVV10 finite-difference Γ-point phonons with their ground state, 2 runs (40 atoms): 54 min (24 k-points) and 3.0 h (84 k-points) on 16 vCPUs (AMD EPYC).", "r²SCAN DFPT permittivity and Born charges with their ground state (40 atoms, 24 k-points, further k-points of its own for the field's response): 11 min on 16 vCPUs (AMD EPYC).", "r²SCAN+rVV10 single point with band energies, 4 runs (40 atoms, 12 k-points): from 18 s (bands at 1 k-point) to 6.2 min (bands at 393 k-points) on 16 vCPUs (AMD EPYC), summing to 13 min.", "Together these used 69 vCPU-hours."]}}